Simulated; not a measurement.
{"formula": "Cu2MnSn", "space_group": "Fm-3m", "property": "surface energy and work function", "of": {"face": "(1 1 1)", "terminations": ["Sn, with Cu at 0.90 Å beneath it as cut", "Cu, with Mn at 0.90 Å beneath it as cut"]}, "method": {"name": "r²SCAN on a slab", "program": "dft", "known_error": "In our r²SCAN tests on four faces of Fe and Ni, work functions were 0.25 to 1.0 eV too low, and Fe's mean surface energy matched measurement; other magnets' are untested."}, "notes": ["The slab was started in the crystal's magnetic order, and no other was tried at the face.", "The surface stress is rough: in our test on one face of a metal, it went from 0.8 to 1.9 N/m with the mesh and the thickness.", "The moments are sizes, for each element's outermost atoms, however deep those lie. Each is within a sphere whose radius is about 0.4 of its atom's shortest bond, so a change in that bond at the face changes the value by that alone.", "The cut breaks 24.0 Cu–Sn (2.68 Å), 18.0 Cu–Cu (3.10 Å), 18.0 Mn–Sn (3.10 Å) and 12.0 Cu–Mn (2.68 Å) bonds per nm², for the two new faces together.", "The slab's two sides differ, so its energy and stress are their means, and any pair of numbers is in the order of the terminations.", "The slab is bare and stoichiometric. A learned potential (PET-OMat) chose its cut and starting positions, from which r²SCAN relaxed it, with its middle held. A reconstruction may have been missed, and no other thickness was tried.", "The values leave out spin–orbit coupling.", "The remaining notes are on the crystal's structure and ground state.", "r²SCAN can give a metal moments that are too large, or that the real one lacks, and can choose the wrong order."], "caution": "Some of these results are doubtful; see the notes after them.", "values": {"mean_surface_energy_J_per_m2": 1.16, "work_function_eV": [4.79, 4.84], "mean_tensile_surface_stress_averaged_over_directions_N_per_m": 3.2, "outer_atoms_move_out_from_slab_middle_A": [{"Sn": 0.03}, {"Cu": -0.11}], "moment_within_spheres_of_topmost_atoms_μB": [{"Mn": 4.03}, {"Mn": 4.15}], "their_moment_within_spheres_in_the_crystal_μB": [{"Mn": 3.98}, {"Mn": 3.98}]}, "structure": {"cell": {"a": 6.2}, "sites": [["Cu", "8c", 0.25, 0.25, 0.25], ["Mn", "4a", 0, 0, 0], ["Sn", "4b", 0.5, 0.5, 0.5]], "relaxed_in": "r²SCAN", "starting_structure": "a measured one from the Crystallography Open Database", "slab": {"atoms": 12, "thickness_A": 10.7, "surface_cell": {"a": 4.38, "b": 4.38, "gamma": 120.0}}}, "ground_state": {"method": "r²SCAN", "program": "dft", "energy_above_hull_meV_per_atom": 71, "magnetic_order": "ferromagnetic"}, "notes_on_the_results": {"notes": ["Relaxing moves Cu atoms by up to 1.7 Å, so the values are of a face that has rearranged, and may no longer end as it was cut.", "Another cut of this face gives 1.12 J/m²."]}, "run_times": {"this_property": ["The learned potential PET-OMat, first guess at the structure, which DFT may not use (4 atoms): 7 s on 4 vCPUs (AMD EPYC).", "The learned potential PET-OMat, screening and relaxations of candidate slabs, 3 runs (at most 96 atoms): from 32 s (1 face) to 2.3 min (8 faces) on 16 vCPUs, summing to 3.4 min.", "r²SCAN relaxation in a fixed cell (20 atoms, 54 k-points, spin-polarised, cell with vacuum, 5 steps): 91 s on 4 vCPUs (AMD EPYC 9R45).", "r²SCAN relaxation in a fixed cell (32 atoms, 45 k-points, spin-polarised, cell with vacuum, 4 steps): 92 s on 16 vCPUs (AMD EPYC).", "r²SCAN single point, 3 runs (spin-polarised): from 1.9 min (20 atoms, 117 k-points, cell with vacuum) to 4.3 min (8 atoms, 1,911 k-points) on 4 vCPUs, summing to 8.2 min.", "r²SCAN single point (32 atoms, 91 k-points, spin-polarised, cell with vacuum): 6 s on one H100 GPU.", "r²SCAN relaxation in a fixed cell, 2 runs (spin-polarised, cell with vacuum): 18 s (12 atoms, 81 k-points, 6 steps) and 34 s (24 atoms, 45 k-points, 4 steps) on 16 vCPUs (AMD EPYC).", "r²SCAN single point, 3 runs (spin-polarised): from 12 s (12 atoms, 169 k-points, cell with vacuum) to 54 s (24 atoms, 104 k-points, cell with vacuum) on 16 vCPUs (AMD EPYC), summing to 1.9 min.", "r²SCAN single point (4 atoms, 3,211 k-points, spin-polarised): 1.7 min on 4 vCPUs (Intel Xeon).", "Together these used 2.8 vCPU-hours and 6 s of an H100.", "These runs were for 4 cuts of its faces together."]}}